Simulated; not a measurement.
{"material": "Two layers of WS₂, parallel, at −2% biaxial strain", "series": ["Two layers of WS₂, parallel: the biaxial strain changes"], "method": "Plane-wave PAW DFT in VASP, with static nuclei and a dipole correction, for a free-standing stack. It's relaxed in r²SCAN+rVV10 at 380 eV and 12×12 k-points, and again in each of rev-vdW-DF2, optB86b-vdW and LDA, on that method's own lattice. The lattice is the lone layer's, with the stated strain (positive is tensile). HSE06-D3(BJ) gives single points on the r²SCAN+rVV10 structures, at 350 eV and 9×9 k-points. Levels are generalised Kohn–Sham ones, on the mesh and the lines of symmetry, or for HSE06 on its mesh and at the main method's edges and valleys. Spin–orbit coupling is left out unless it's named, and starts with spin were tried in r²SCAN+rVV10. Each layer's type of structure is assumed, and it may never have been made in that form. The whole upper layer is shifted along the cell's long diagonal, and at each shift only its mean place in the plane is held. Each stacking keeps its symmetry, which in the hollows is threefold. Barriers and stresses are read from a Fourier series through those energies and slopes. Real bilayers switch by moving their walls, so the barrier gives no coercive field. The FFT grids are set by hand, so that compared runs share them, and VASP warns wherever one is under its accurate size.", "definitions": "In the eclipsed stacking the facing anions lie over each other, and the hollow ones are a third and two thirds of the cell's long diagonal from it. A stacking's letters are its planes' sites from the bottom, with capitals for the anions and a space between layers. Two layers are parallel if the sites run the same way from the first plane of each to its second. The binding energy is against the layers alone on the same lattice, per area of one interface, and a spacing is between the facing planes of atoms. The potential's step is the electrostatic potential in the vacuum above less that below, and so is positive where the dipole points up. An electron's vacuum level is that much higher below than above. The polarisation is the dipole per area, which is ε₀ times the step. The moved electrons are those that cross the middle of a gap as the layers are put together.", "known_errors": ["Against measurements, r²SCAN+rVV10's mean absolute error, as a share of their mean, is 16% for the steps of BN's and four dichalcogenides' parallel stacks of 2 to 6 layers (chiefly Wang et al., arXiv:2108.07659, and Cao et al., arXiv:2407.20303; 14 values, mostly too low; 18% in changes between like cases, with 13 of 16 the right way; mark met); 2.8% for a BN bilayer's steps up to 1.7 GPa (arXiv:2609.30491; 5 values, mostly too high; 13% in changes between like cases, with 10 of 10 the right way; mark met); 6% for the splittings at K between the layers of WSe₂ (2 values; 36% in changes between like cases, with 1 of 1 the right way; mark met); 7% for bilayers' shear modes (10 values, mostly too low; 29% in changes between like cases, with 4 of 4 the right way; mark met); 6% for their breathing modes (7 values, mostly too low; 48% in changes between like cases, with 5 of 5 the right way; mark met); 51% for a shear wall's width in WS₂ (Weston et al., arXiv:1911.12664, who don't define it; 1 value, too high; mark missed); 0.3% for hexagonal layers' lattice constants, against their bulk crystals' (11 values, mostly too high; 2.2% in changes between like cases, with 53 of 53 the right way; mark met); 1.6% for the distances between layers' middles, against their bulk crystals' (13 values, mostly too high; 3.4% in changes between like cases, with 67 of 67 the right way; mark met). The marks are our own, and were set beforehand.", "Barriers and binding energies weren't checked against measurements. In an early sample of these bilayers, the bridge's energy differs from the RPA's by 6% (40 cases, and 30% at worst) in r²SCAN+rVV10, and by 77% (40 cases, mostly above, and 124% at worst) in HSE06-D3(BJ). Neither the RPA nor HSE06-D3(BJ) has its own spacings, on which that energy depends steeply.", "The LDA has no long-range dispersion. Its binding energies in an early sample of bilayers differ from r²SCAN+rVV10's by 34% (144 cases, mostly below, and 50% at worst).", "In an early sample, Quantum ESPRESSO differs from VASP by 7% (47 cases, mostly below, and at worst −9.9 against +1.9 mV) in the step, and 11% (56 cases, mostly below, and 18% at worst) in the bridge's energy. Each such percentage is the sum of the differences' sizes over the sum of the values'. A later case can differ by more than the sample's worst.", "A Janus layer's own step differs between the codes through Quantum ESPRESSO's potentials, which were made for PBE. In one MoSSe layer its step is 11% under VASP's with PseudoDojo's and 5% over with SG15's, while harder potentials move VASP's by under 2%.", "Band edges and gaps weren't checked against measurements. These methods' gaps, HSE06's included, are usually under a free layer's quasiparticle gap."], "layers_from_the_bottom": [{"layer": "WS₂", "structure": "trigonal prismatic (H)", "r²SCAN+rVV10": {"own_lattice_constant_A": 3.173, "strain_percent": -2.0, "size_of_its_own_step_V": 0.0}}], "symmetry": "The two hollow stackings are each other's mirror images, with the same energy and opposite dipoles. So only the first is listed, and the bridge and the eclipsed stacking have no vertical dipole.", "lattice_constant_A": {"r²SCAN+rVV10": 3.11, "rev-vdW-DF2": 3.107, "optB86b-vdW": 3.105, "LDA": 3.068}, "binding_energy_in_the_lower_hollow_meV_per_A2": {"r²SCAN+rVV10": 22.15, "LDA": 11.95}, "stackings": {"first hollow": {"sites": "AbA BcB", "spacing_A": {"r²SCAN+rVV10": 3.162, "rev-vdW-DF2": 3.077, "optB86b-vdW": 3.097, "LDA": 2.969}, "potential's_step_mV": {"r²SCAN+rVV10": -46.9, "rev-vdW-DF2": -53.8, "optB86b-vdW": -50.1, "LDA": -70.4, "HSE06-D3(BJ)": -42.0}, "upward_force_left_on_the_upper_layer_eV_per_A_per_cell": {"HSE06-D3(BJ)": -0.141}, "electrons_moved_up_1e12_per_cm2": {"r²SCAN+rVV10": [1.43]}, "rise_of_the_mean_potential_at_the_atoms_between_the_layers_mV": {"r²SCAN+rVV10": -45.8, "rev-vdW-DF2": -52.4, "rev-vdW-DF2 with spin–orbit coupling": -51.9, "optB86b-vdW": -48.6, "LDA": -67.6, "HSE06": -41.1}, "shear_mode_of_rigid_layers_per_cm": {"r²SCAN+rVV10": 16.1, "rev-vdW-DF2": 17.2, "optB86b-vdW": 16.7, "LDA": 19.1}, "breathing_mode_of_rigid_layers_per_cm": {"r²SCAN+rVV10": 28.6, "rev-vdW-DF2": 29.4, "optB86b-vdW": 28.7, "LDA": 28.7}, "gap_eV": {"r²SCAN+rVV10": 1.734, "rev-vdW-DF2": 1.537, "rev-vdW-DF2 with spin–orbit coupling": 1.323, "optB86b-vdW": 1.568, "LDA": 1.466, "HSE06": 2.207}, "valence_and_conduction_edges_against_the_vacuum_above_eV": {"r²SCAN+rVV10": [-5.72, -3.986], "rev-vdW-DF2": [-5.748, -4.211], "rev-vdW-DF2 with spin–orbit coupling": [-5.657, -4.334], "optB86b-vdW": [-5.718, -4.15], "LDA": [-5.716, -4.25], "HSE06": [-5.94, -3.733]}, "their_places": {"r²SCAN+rVV10": ["Γ, with 47% and 53% on the layers from the bottom", "0.53 of the way from Γ to K, with 58% and 42% on the layers from the bottom"], "rev-vdW-DF2 with spin–orbit coupling": ["K, with 1% and 99% on the layers from the bottom", "0.53 of the way from Γ to K, with 59% and 41% on the layers from the bottom"], "HSE06": ["Γ, with 48% and 52% on the layers from the bottom", "0.53 of the way from Γ to K, with 57% and 43% on the layers from the bottom"]}, "splitting_of_the_top_two_filled_levels_at_K_meV": {"r²SCAN+rVV10": 52.0, "rev-vdW-DF2": 61.0, "rev-vdW-DF2 with spin–orbit coupling": 61.0, "optB86b-vdW": 56.0, "LDA": 80.0, "HSE06": 47.0}}, "bridge": {"sites": "midway between the hollows", "energy_over_the_first_hollow_meV_per_cell": {"r²SCAN+rVV10": 12.68, "LDA": 16.07, "HSE06-D3(BJ)": 24.16}, "spacing_A": {"r²SCAN+rVV10": 3.259, "LDA": 3.115}, "upward_force_left_on_the_upper_layer_eV_per_A_per_cell": {"HSE06-D3(BJ)": -0.132}}, "eclipsed": {"sites": "AbA AbA", "energy_over_the_first_hollow_meV_per_cell": {"r²SCAN+rVV10": 61.4, "optB86b-vdW": 61.0, "LDA": 58.48, "HSE06-D3(BJ)": 116.94}, "spacing_A": {"r²SCAN+rVV10": 3.717, "rev-vdW-DF2": 3.643, "optB86b-vdW": 3.649, "LDA": 3.675}, "upward_force_left_on_the_upper_layer_eV_per_A_per_cell": {"HSE06-D3(BJ)": -0.112}}}, "sliding_between_the_hollows": {"change_in_the_step_from_the_first_to_the_second_mV": {"r²SCAN+rVV10": 93.8, "rev-vdW-DF2": 107.5, "optB86b-vdW": 100.2, "LDA": 140.8, "HSE06-D3(BJ)": 84.0}, "half_the_change_in_polarisation_pC_per_m": {"r²SCAN+rVV10": 0.415, "rev-vdW-DF2": 0.476, "optB86b-vdW": 0.443, "LDA": 0.623, "HSE06-D3(BJ)": 0.372}, "methods_agree_on_that_change's_sign": "yes", "barrier_from_the_lower_hollow_meV_per_cell": {"r²SCAN+rVV10": 12.68, "LDA": 16.07}, "barrier_from_the_lower_hollow_meV_per_A2": {"r²SCAN+rVV10": 1.514, "LDA": 1.971}, "largest_shear_stress_out_of_the_lower_hollow_MPa": {"r²SCAN+rVV10": 425.0, "optB86b-vdW": 451.0, "LDA": 572.0}}, "lone_wall_between_opposite_domains": {"model": "These are worked out from each method's sliding curve and the layer's stiffness, by the continuum Frenkel–Kontorova model of two flat sheets that share the strain, and not from a cell with a wall in it. A shear wall runs along the slip, and a tensile one across it. The width is the slip over its steepest gradient.", "layer's_C11_and_C12_N_per_m": {"r²SCAN+rVV10": [183.8, 39.7], "rev-vdW-DF2": [174.6, 35.4], "optB86b-vdW": [175.7, 35.7], "LDA": [183.9, 36.1]}, "shear_wall's_energy_eV_per_nm": {"r²SCAN+rVV10": 0.989, "rev-vdW-DF2": 1.029, "optB86b-vdW": 1.003, "LDA": 1.143}, "shear_wall's_width_nm": {"r²SCAN+rVV10": 4.89, "rev-vdW-DF2": 4.55, "optB86b-vdW": 4.68, "LDA": 4.29}, "tensile_wall's_energy_eV_per_nm": {"r²SCAN+rVV10": 1.58, "rev-vdW-DF2": 1.629, "optB86b-vdW": 1.59, "LDA": 1.803}, "tensile_wall's_width_nm": {"r²SCAN+rVV10": 7.81, "rev-vdW-DF2": 7.21, "optB86b-vdW": 7.42, "LDA": 6.76}}, "r²SCAN+rVV10_along_the_long_diagonal": {"shift_from_the_eclipsed_stacking_A": [0.0, 0.898, 1.795, 2.244, 2.693], "energy_meV_per_cell": [61.4, 38.17, 0.0, 7.21, 12.68], "spacing_A": [3.717, 3.481, 3.162, 3.219, 3.259], "potential's_step_mV": [0.0, -7.8, -46.9, -29.9, 0.0]}, "r²SCAN+rVV10_structure_in_the_first_hollow": {"cell_A": [[2.6932, -1.5549, 0.0], [2.6932, 1.5549, 0.0], [0.0, 0.0, 24.0]], "fractional_positions": {"S": "0.0000 0.0000 0.3018; 0.0000 0.0000 0.4341; 0.3333 0.3333 0.5659; 0.3333 0.3333 0.6982", "W": "0.3333 0.3333 0.3680; 0.6667 0.6667 0.6320"}}, "run_times": ["r²SCAN+rVV10 relaxation in VASP, 8 runs (3 to 6 atoms): 62 to 243 s each on 8 vCPUs (AMD EPYC, Intel Xeon).", "r²SCAN+rVV10 relaxation in VASP, 4 runs (6 atoms): 181 to 246 s each on 16 vCPUs (AMD EPYC, Intel Xeon).", "r²SCAN+rVV10 single point and bands in VASP (6 atoms): 202 s on 16 vCPUs (AMD EPYC).", "r²SCAN+rVV10 single points in VASP (6 atoms): 315 s on 8 vCPUs (AMD EPYC).", "rev-vdW-DF2 relaxation in VASP, 10 runs (3 to 6 atoms): 30 to 205 s each on 8 vCPUs (AMD EPYC, Intel Xeon).", "rev-vdW-DF2 single point and bands in VASP (6 atoms): 91 s on 8 vCPUs (AMD EPYC).", "rev-vdW-DF2 single point and bands with spin–orbit coupling in VASP (6 atoms): 255 s on 16 vCPUs (AMD EPYC).", "rev-vdW-DF2 single points in VASP (6 atoms): 188 s on 8 vCPUs (AMD EPYC).", "optB86b-vdW relaxation in VASP, 10 runs (3 to 6 atoms): 44 to 197 s each on 8 vCPUs (AMD EPYC, Intel Xeon).", "optB86b-vdW single point and bands in VASP (6 atoms): 116 s on 8 vCPUs (AMD EPYC).", "optB86b-vdW single points in VASP (6 atoms): 153 s on 8 vCPUs (AMD EPYC).", "LDA relaxation in VASP, 10 runs (3 to 6 atoms): 12 to 345 s each on 8 vCPUs (AMD EPYC, Intel Xeon).", "LDA single point and bands in VASP (6 atoms): 84 s on 8 vCPUs (AMD EPYC).", "LDA single points in VASP (6 atoms): 131 s on 8 vCPUs (AMD EPYC).", "HSE06-D3(BJ) single point in VASP, 3 runs (6 atoms): 836 to 1,154 s each on 32 vCPUs (AMD EPYC, Intel Xeon).", "r²SCAN+rVV10 single points with spin in VASP (6 atoms): 627 s on 8 vCPUs (AMD EPYC).", "r²SCAN+rVV10 single points of the layers, together and alone, in VASP (6 atoms): 284 s on 8 vCPUs (AMD EPYC)."]}